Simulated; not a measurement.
{"formula": "Au4Bi", "space_group": "Imma", "property": "optical response and colour of a metal", "method": {"name": "r²SCAN", "program": "dft", "known_error": "In our tests on 21 metals, its reflectance near 633 nm missed the measured one by 4 percentage points in the median, but by 19 to 28 in copper, TiN and AuAl₂, and in an earlier test by 38 in VN."}, "notes": ["The spectrum is that of independent particles, without local fields or spin–orbit coupling. The free electrons' damping isn't calculated, but taken as 0.1 eV. The transitions between bands are smeared by 0.1 eV, and their lifetimes, which would smooth peaks and dips, are left out.", "A reflectance is a flat surface's at normal incidence, and the colour is that of its mirror reflection in daylight. They and ε are means over polarisations. The film is free-standing and has that mean ε, and the sunlight is AM1.5G. The sphere is far smaller than the wavelength, and a value for a range is a mean over photon energy.", "r²SCAN puts the filled d bands of Au too high, so any transitions from them begin too low, in a true metal by some tenths of an eV.", "The lowest plasmon is taken as the first energy at which ε₁ rises through zero with an ε₂ under 2, or under 5 if that zero is sharp. The strongest peak of energy loss can lie far higher. Over 8 eV ε₁ often grazes zero, so the plasmon can be many eV wide, and another zero could have counted. Its energy hasn't been tested against measurement."], "caution": "The crystal's structure or ground state is in some doubt; see the notes after the results.", "values": {"unscreened_plasma_energy_of_free_electrons_eV": 4.9, "least_unscreened_plasma_energy_over_polarisations_eV": 3.84, "polarisation_of_plasmon_and_onset": "along a", "lowest_plasmon_eV": 11.09, "interband_onset_eV": null, "reflectance_percent": {"450 nm": 61, "550 nm": 63, "633 nm": 65, "650 nm": 65}, "permittivity_at_633_nm": {"ε1": -9.5, "ε2": 23}, "interband_ε2": {"0.5 eV": 91, "0.75 eV": 64, "1 eV": 53, "1.25 eV": 38, "1.5 eV": 29, "2 eV": 22, "3 eV": 13, "5 eV": 5.7}, "plasmonic_quality_−ε1/ε2_at_633_nm": 0.41, "colour_CIELAB": {"L*": 83, "a*": 0, "b*": 2, "C*": 2}, "sunlight_absorbed_by_an_opaque_piece_percent": 32, "daylight_through_a_10_nm_film_percent": 20, "width_of_hyperbolic_range_eV": 0.0, "absorption_of_a_small_sphere_in_water_um2_per_um3": {"400 to 700 nm": 14, "700 to 1350 nm": 3.9}, "mean_interband_ε2_from_800_to_2500_nm": 52}, "structure": {"cell": {"a": 4.805, "b": 5.894, "c": 14.223}, "sites": [["Au", "4a", 0, 0, 0], ["Au", "4e", 0, 0.25, 0.3692], ["Au", "8h", 0, -0.0008, 0.8045], ["Bi", "4e", 0, 0.25, 0.586]], "relaxed_in": "r²SCAN", "starting_structure": "a calculated one from the Alexandria database"}, "ground_state": {"method": "r²SCAN", "program": "dft", "energy_above_hull_meV_per_atom": 86, "magnetic_order": "none"}, "notes_on_the_results": {"notes": ["The free electrons' plasma energy is 4.90 eV (5.4 along a, 5.3 along b and 3.8 along c). The plasmon is given for light polarised along a, where the crystal conducts best. With the transitions between bands, the lowest plasmon lies at 11.09 eV, where that polarisation's ε₁ rises through zero and ε₂, with the free electrons' part, is 1.8.", "For light polarised along a, the ε₂ of the transitions between bands is already over 1 at 0.3 eV, the lowest energy that is looked at, so no onset is given. A clear window, in which it stays under 1 just above the plasmon, is looked for only where the plasmon lies under 5 eV.", "At 633 nm, by axis, ε is −4.1 + 22i along a, −15 + 23i along b and −9.0 + 25i along c. Depending on the polarisation, it reflects 59% along a, 71% along b and 65% along c, a contrast of 12 points.", "The absorption of a small sphere of it in water has no strong, clear peak between 0.5 and 5 eV, but rises to 90 μm² per μm³ by 5 eV. The sphere's plasmon needs ε₁ near −3.5 and a small ε₂.", "From 0.66 eV to 0.79 eV, ε₁ is negative for one polarisation and positive for another. But to count as hyperbolic it has to be larger in size than ε₂ in both, and no such range is 0.05 eV wide. Within that stretch it comes nearest at 0.72 eV, where ε is −53 + 71i along a, −45 + 65i along b and 2.0 + 78i along c.", "The remaining notes are on the crystal's structure and ground state.", "Started from a learned potential's guess instead, DFT relaxes the crystal into another form, with space group Imma and 20.60 Å³ per atom, which is 34 meV per atom lower, and which the energy above the hull doesn't count."]}, "run_times": {"this_property": ["r²SCAN single point with independent-particle optics (10 atoms, 320 k-points, 160-point k-mesh for the optics, 151 bands, k·p interpolation between the k-points): 75 s on 4 vCPUs (AMD EPYC)."]}}